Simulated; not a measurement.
{"series": "Ions by the loss of AsH3 from Ga(AsH3)X3, in the gas", "what_changes": "the ligand X", "about": "These values are gathered from the members' own records, and the series may have further members that aren't given here. A pair of members is compared in the methods that have both. The methods disagree on it if two put it in opposite orders, each by more than any stated margin, and it's otherwise too close to tell if one is within that margin. Signs are counted likewise. A percentage is null where the mean size is within the margin. Agreement between methods doesn't show that they're right.", "quantities": [{"quantity": "the threshold at 0 K of dissociative ionisation, in eV", "methods_and_checks": ["A threshold is the least energy that an electron has to bring for the parts at rest, with no barrier or resonance calculated, and a negative one means that the step gives out energy. Single points in PySCF, in a triple-zeta basis with diffuse functions (quadruple zeta for CCSD(T)), on ωB97X-D3(BJ) structures, with a shared spin–orbit shift and, unless the value is vertical, zero-point energy. A member may never have been made. Each ion has the lowest form that any start reached. Other isomers weren't searched for, and may lie lower. The check that follows covers only the members that are marked as within it. On 16 measured thresholds of dissociative ionisation (of halomethanes, three hydrides and three carbonyls), ωB97M-V is off by a mean of 0.25 eV (2.1%), which passes the limit of 3% that was set beforehand, as do its trends."], "members": [{"member": "e⁻ + GaH3(AsH3) → GaH3⁺ (as loosely held pieces) + AsH3 + 2 e⁻ (X = H)", "note": "GaH3⁺ has 1 stretched or broken Ga–H bond (2.17 Å). Without the long bond, its pieces are GaH2 (Hirshfeld charge +0.82) and H (Hirshfeld charge +0.18). So this value isn't comparable with an intact ion's.", "ωB97M-V": 10.58, "PBE0-D3(BJ)": 10.52, "r²SCAN-D4": 10.58, "B2GP-PLYP-D3(BJ)": 10.55, "CCSD(T)": 10.64}, {"member": "e⁻ + GaMe3(AsH3) → GaMe3⁺ + AsH3 + 2 e⁻ (X = Me)", "ωB97M-V": 8.78, "PBE0-D3(BJ)": 8.71, "r²SCAN-D4": 8.6, "B2GP-PLYP-D3(BJ)": 8.82, "CCSD(T)": 8.89}], "agreement": {"margin": 0.05, "all methods": {"on_each_member's_sign": {"agree": 2, "disagree": 0}, "on_each_pair's_order": {"agree": 1, "disagree": 0}}, "PBE0-D3(BJ) against ωB97M-V": {"on_each_member's_sign": {"agree": 2, "disagree": 0}, "on_each_pair's_order": {"agree": 1, "disagree": 0}, "mean_difference": -0.065, "mean_absolute_difference_as_percent_of_the_mean_size": 0.7, "mean_absolute_difference_in_changes_between_members_as_percent_of_their_mean_size": 0.6}, "r²SCAN-D4 against ωB97M-V": {"on_each_member's_sign": {"agree": 2, "disagree": 0}, "on_each_pair's_order": {"agree": 1, "disagree": 0}, "mean_difference": -0.09, "mean_absolute_difference_as_percent_of_the_mean_size": 0.9, "mean_absolute_difference_in_changes_between_members_as_percent_of_their_mean_size": 10.0}, "B2GP-PLYP-D3(BJ) against ωB97M-V": {"on_each_member's_sign": {"agree": 2, "disagree": 0}, "on_each_pair's_order": {"agree": 1, "disagree": 0}, "mean_difference": 0.005, "mean_absolute_difference_as_percent_of_the_mean_size": 0.4, "mean_absolute_difference_in_changes_between_members_as_percent_of_their_mean_size": 3.9}, "CCSD(T) against ωB97M-V": {"on_each_member's_sign": {"agree": 2, "disagree": 0}, "on_each_pair's_order": {"agree": 1, "disagree": 0}, "mean_difference": 0.085, "mean_absolute_difference_as_percent_of_the_mean_size": 0.9, "mean_absolute_difference_in_changes_between_members_as_percent_of_their_mean_size": 2.8}}}, {"quantity": "the threshold at 0 K of dissociative attachment, with the electron on what remains, in eV", "methods_and_checks": ["A threshold is the least energy that an electron has to bring for the parts at rest, with no barrier or resonance calculated, and a negative one means that the step gives out energy. Single points in PySCF, in a triple-zeta basis with diffuse functions (quadruple zeta for CCSD(T)), on ωB97X-D3(BJ) structures, with a shared spin–orbit shift and, unless the value is vertical, zero-point energy. A member may never have been made. Each ion has the lowest form that any start reached. Other isomers weren't searched for, and may lie lower. Thresholds of attachment aren't checked against measurements."], "members": [{"member": "e⁻ + GaH3(AsH3) → GaH3⁻ + AsH3 (X = H)", "ωB97M-V": 0.08, "PBE0-D3(BJ)": 0.07, "r²SCAN-D4": -0.02, "B2GP-PLYP-D3(BJ)": 0.2, "CCSD(T)": 0.06}, {"member": "e⁻ + GaMe3(AsH3) → GaMe3⁻ + AsH3 (X = Me)", "ωB97M-V": 0.4, "PBE0-D3(BJ)": 0.39, "r²SCAN-D4": 0.29, "B2GP-PLYP-D3(BJ)": 0.48, "CCSD(T)": 0.33}], "agreement": {"margin": 0.05, "all methods": {"on_each_member's_sign": {"agree": 1, "disagree": 0, "too_close_to_tell": 1}, "on_each_pair's_order": {"agree": 1, "disagree": 0}}, "PBE0-D3(BJ) against ωB97M-V": {"on_each_member's_sign": {"agree": 2, "disagree": 0}, "on_each_pair's_order": {"agree": 1, "disagree": 0}, "mean_difference": -0.01, "mean_absolute_difference_as_percent_of_the_mean_size": 4.2, "mean_absolute_difference_in_changes_between_members_as_percent_of_their_mean_size": 0.0}, "r²SCAN-D4 against ωB97M-V": {"on_each_member's_sign": {"agree": 1, "disagree": 0, "too_close_to_tell": 1}, "on_each_pair's_order": {"agree": 1, "disagree": 0}, "mean_difference": -0.105, "mean_absolute_difference_as_percent_of_the_mean_size": 43.8, "mean_absolute_difference_in_changes_between_members_as_percent_of_their_mean_size": 3.1}, "B2GP-PLYP-D3(BJ) against ωB97M-V": {"on_each_member's_sign": {"agree": 2, "disagree": 0}, "on_each_pair's_order": {"agree": 1, "disagree": 0}, "mean_difference": 0.1, "mean_absolute_difference_as_percent_of_the_mean_size": 41.7, "mean_absolute_difference_in_changes_between_members_as_percent_of_their_mean_size": 12.5}, "CCSD(T) against ωB97M-V": {"on_each_member's_sign": {"agree": 2, "disagree": 0}, "on_each_pair's_order": {"agree": 1, "disagree": 0}, "mean_difference": -0.045, "mean_absolute_difference_as_percent_of_the_mean_size": 18.8, "mean_absolute_difference_in_changes_between_members_as_percent_of_their_mean_size": 15.6}}}]}